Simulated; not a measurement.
{"formula": "Pr3Si2S8I", "space_group": "C2/c", "property": "refractive index and optical absorption", "method": {"name": "r²SCAN by independent particles, moved to HSE06's gap, without excitons, local fields, phonons or spin–orbit coupling", "program": "our DFT code"}, "notes": ["If p, d or f levels of I form a band edge, spin–orbit coupling mixes them, which can brighten a weak or forbidden transition, though not one that parity forbids, and can shrink the spread between polarisations. The 4f electrons of Pr are held in the core, so every transition from or to them is missing, and the real crystal can absorb light below these onsets.", "The onsets share the error of HSE06's gap. In our tests on six semiconductors with 4f electrons in the core, HSE06's gap was narrower than the measured one, mostly an edge of absorption, by 0.35 eV on average and by up to 0.6.", "The remaining notes are on the crystal's structure and ground state.", "Pr is calculated as trivalent, with its 4f electrons held in the core, so their moment and levels are left out. Its PAW file is pslibrary's, regenerated with an added f projector that was set by agreement with VASP.", "The gap in r²SCAN is usually too narrow, but the 4f levels that are left out, above all Pr's and Tb's, can really lie inside a wide gap, and make the real one narrower still.", "The ground state's values with spin–orbit coupling are our DFT code's without it, plus the changes that VASP finds in r²SCAN, since our DFT code can't add it with our PAW files that hold 4f electrons in the core."], "caution": "Some of these results are doubtful; see the notes after them.", "structure": {"cell": {"a": 16.066, "b": 7.902, "c": 10.925, "beta": 97.8}, "sites": [["Pr", "4e", 0, 0.0963, 0.25], ["Pr", "8f", 0.1981, 0.3778, 0.6818], ["Si", "8f", 0.16, 0.0367, 0.0298], ["S", "8f", 0.0688, 0.1524, 0.5441], ["S", "8f", 0.1455, 0.2435, 0.1471], ["S", "8f", 0.1498, 0.0991, 0.8404], ["S", "8f", 0.2189, 0.4309, 0.4149], ["I", "4e", 0, 0.5129, 0.25]], "relaxed_in": "r²SCAN", "starting_structure": "a measured one from the Crystallography Open Database"}, "values": {"refractive_index_at_long_wavelengths": 2.41, "electronic_permittivity": 5.79, "refractive_index_at_589_nm": 2.52, "refractive_index_at_589_nm_by_polarisation": {"at 24° from c": 2.51, "along b": 2.52, "at 16° from a": 2.54}, "birefringence_at_long_wavelengths": 0.017, "birefringence_at_589_nm": 0.022, "abbe_number": 16, "onset_of_direct_absorption_at_1_per_μm_eV": 3.78, "onset_above_band_gap_eV": 0.26, "onset_of_direct_absorption_at_10_per_μm_eV": 4.08, "direct_absorption_at_589_nm_per_μm": 0, "efficiency_of_an_ideal_solar_cell_0.5_μm_thick_by_direct_absorption_percent": 0.4}, "ground_state": {"method": "r²SCAN", "program": "our DFT code", "energy_above_hull_meV_per_atom": 0, "magnetic_order_without_4f_moments": "none"}, "notes_on_the_results": {"notes": ["Every transition is moved up by 0.54 eV, which makes the least direct gap 3.55 eV, as in HSE06. The band gap in HSE06 is 3.53 eV, and without phonons nothing is absorbed between the two.", "The transition across r²SCAN's least direct gap, at Γ, is forbidden or nearly so: its Kane energy 2|p|²/m is under 0.01 eV. The first transition at that point whose mean Kane energy is 1 eV or more lies 0.67 eV higher.", "Some polarisation reaches 1 per μm at 3.72 eV, and at 3.84 eV all of them do, a spread of 0.11 eV. The first polarisation lies at 18° from a and the last at 10° from c, 90° apart.", "Up to 11 eV, the mean ε₂, smoothed, has a peak of 9.3 at 5.5 eV.", "Spin–orbit coupling, which is left out, narrows the least direct gap by an estimated 0.08 eV, and may move the onsets by as much."], "on_the_method": {"known_error": "We have no test with 4f electrons held in the core, and in our tests on 54 other crystals with direct gaps over 1.2 eV, it missed the refractive index measured below the gap by 3% on average."}}, "run_times": {"this_property": ["Our DFT code, HSE06 single point with band energies (28 atoms, 18 k-points, bands at 5 k-points): 5.1 min on 32 vCPUs (AMD EPYC).", "Our DFT code, r²SCAN single point with independent-particle optics, 2 runs (28 atoms, 30 k-points): 24 s (1 k-point for the optics, 86 empty bands) and 6.6 min (155 empty bands) on 16 vCPUs (AMD EPYC).", "Together these used 4.6 vCPU-hours."]}}